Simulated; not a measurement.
{"film": "amorphous Ga–Zn oxide (Ga:Zn = 1:1)", "defect": "an oxygen vacancy", "method": "Plane-wave PAW DFT in VASP 6.6.1, with the potentials In_d, Ga_d_GW, Zn, O and H, at 450 eV, in a periodic amorphous cell of about 72 metal atoms, made self-consistent at the one k-point (¼, ¼, ¼). Each run begins with a rough one in PBEsol, which in a charged cell gives a BRMIX warning, as it starts from neutral atoms. Every run is a single point at a structure that r²SCAN relaxed in our DFT code, in a cell that a learned potential had quenched. A defect's structure is a minimum from a search about one site. It needn't be the lowest there, nor its charge the stable one. The cell has one defect for about 100 O, and a uniform background cancels any charge. Its O are matched to the perfect film's by the least movement, which also names any vacant site, and a distance from the defect is from the nearest of that site and its H. r²SCAN and LAK are meta-GGAs, and HSE06 is a screened hybrid. A quadrupole coupling, as NMR sees it, is C_Q = eQV_zz/h, where V_zz is the largest principal value in size of the electric field gradient at the nucleus, with the atoms at rest and no spin. η is that tensor's asymmetry, from 0 to 1, and near 1 the sign of C_Q means little. Q is 2.85783 for ²H, −25.58 for ¹⁷O, 772 for ¹¹⁵In, 107 for ⁷¹Ga and 122 for ⁶⁷Zn, in mb (Pyykkö, Mol. Phys. 116, 1328, 2018), the last good to 8%. The cores are frozen, so their polarisation is left out. The atoms described are any H, any hydroxyl's O, the nearest metal to any H on metal and, where electrons are trapped, the nearby metal or pair of metals whose spheres gain most s electrons in r²SCAN. Beside an H, those must also match the metals that hold the electrons in our DFT code. If that leaves no O or no metal, the most changed one is added, which is that within 4 Å whose 1s level the defect moves most, up or down. In, Ga and Zn count as bonded to O within 2.65, 2.35 and 2.5 Å, and to H within 2.45, 2.2 and 2.25, and H to O within 1.3.", "film's_making": "The film is modelled by 8 cubic, periodic and stoichiometric cells of 162 atoms, with no surface and no hydrogen of their own. A learned potential cooled each from a melt, at 10 K/ps from 1,900 to 700 K, at no pressure. r²SCAN relaxed the cells to zero pressure, though a cube keeps a shear stress of about 1 GPa, and aged them: it put a vacancy (neutral, and +2) or a proton at each O, or a hydride beside each metal atom, relaxed, undid that and relaxed again, and kept any form that was over 0.04 eV lower with no O–O or metal–metal bond. A wider search can still find lower ones. A sputtered or ALD film isn't made so, and its structure may differ.", "known_errors": "Against PySCF's r²SCAN with all electrons in 11 small molecules, the gradients at In, Ga and Zn were on average 10 to 12% too small with the usual potentials, and 2 to 4% with semicore ones, which free the next s and p shells. With either they were about 4% too small at O, and 3% too large at H. In four cells of amorphous InGaZnO₄, semicore potentials raised In's by 10%, Ga's by 9% and Zn's by 4%. No value here is corrected for that. In five defects' cells with the usual potentials, a cutoff of 600 eV or four k-points moved an element's in r²SCAN by under 1% on average. No larger cell was tried, and no second code has repeated a film.", "lab_check": "Against seven measured couplings of Zn, Ga and O in crystalline oxides and hydroxides, r²SCAN's median miss was 20%, which misses our bar of 15%, LAK's 20% and HSE06's 18%. r²SCAN's were 20 to 26% too small at three Ga, 43% at the one Zn, and up to 17% too large at three O. With semicore potentials, which we tried afterwards, its median miss was 18%. We found none at In or H, or in a film.", "series": "Quadrupole couplings: oxygen vacancies in amorphous Ga–Zn oxide (Ga:Zn = 1:1)", "cell": {"name": "cell 8, site 98", "atoms_with_no_defect": "Ga36 Zn36 O90", "side_Å": 12.65, "film's_density_g/cm³": 5.17}, "charge": "0", "metals_about_the_vacant_site_in_the_perfect_film": "GaZn3", "atoms_within_4_Å_of_the_defect_or_described_below,_by_their_numbers_in_this_cell,_xyz_in_Å": "the vacant site: 0.00 0.00 0.00; Zn 41: 1.41 -0.06 -0.25; Zn 51: -1.02 1.52 0.07; Zn 40: 0.43 -0.09 2.03; Ga 9: -1.02 -1.13 -1.59; O 130: 0.06 -2.26 -0.60; O 83: -1.32 0.93 2.04; O 128: -1.83 0.63 -1.79; O 127: 2.46 0.03 -1.89; O 141: 2.61 -1.61 0.51; O 146: 0.31 3.06 0.45; O 136: 2.10 0.95 2.12; O 110: 0.44 1.95 -2.48; O 108: -2.72 -1.68 -1.02; Ga 27: 1.84 -2.88 -0.55; O 90: -0.21 -1.19 -3.24; Ga 6: 1.70 2.68 1.63; O 99: 0.12 -1.35 3.49; O 79: -2.74 2.58 -0.02; Zn 65: -3.21 0.22 2.07; Ga 1: -1.18 1.66 -3.28; Zn 38: 1.03 3.48 -1.41; Zn 70: -0.72 -3.82 0.30; Ga 31: 2.18 1.50 -2.93", "about_this_form": ["In r²SCAN this form's highest filled level lies 0.3 to 0.7 eV under the conduction edge. "], "nuclei": [{"nucleus": "¹⁷O of atom 128", "is": "the most changed O within 4 Å", "neighbours_(and_how_many_O_each_metal_has)": "Ga at 1.93 Å (5 O), Ga at 1.95 Å (4 O), Zn at 2.01 Å (4 O), Zn at 2.22 Å (4 O)", "from_the_defect_Å": 2.64, "in_the_perfect_film": "Ga at 1.87 Å (5 O), Zn at 1.94 Å (4 O), Ga at 2.07 Å (5 O), Zn at 2.21 Å (5 O)", "moved_from_there_Å": 0.13, "in_the_perfect_film_in_r²SCAN": {"C_Q_MHz": -2.08, "η": 0.96}, "C_Q_MHz": {"r²SCAN": -2.37, "LAK": -2.31, "HSE06": -2.41}, "η": {"r²SCAN": 0.66, "LAK": 0.68, "HSE06": 0.68}}, {"nucleus": "⁶⁷Zn of atom 41", "is": "a metal with a share of the trapped electrons", "neighbours": "O at 1.95 and 2.10 Å; nearest metal Zn at 2.48 Å", "from_the_defect_Å": 1.43, "in_the_perfect_film": "O at 1.90, 1.98, 2.01 and 2.04 Å; nearest metal Zn at 2.73 Å", "moved_from_there_Å": 0.6, "s_electrons_gained_in_r²SCAN": 0.13, "in_the_perfect_film_in_r²SCAN": {"C_Q_MHz": 20.9, "η": 0.96}, "C_Q_MHz": {"r²SCAN": 29.8, "LAK": 30.6, "HSE06": -31.3}, "η": {"r²SCAN": 0.98, "LAK": 0.99, "HSE06": 0.97}}, {"nucleus": "⁶⁷Zn of atom 40", "is": "a metal with a share of the trapped electrons", "neighbours": "O at 1.95, 1.98 and 2.03 Å; nearest metal Zn at 2.48 Å", "from_the_defect_Å": 2.08, "in_the_perfect_film": "O at 1.93, 1.99, 2.02 and 2.03 Å; nearest metal Zn at 2.73 Å", "moved_from_there_Å": 0.2, "s_electrons_gained_in_r²SCAN": 0.04, "in_the_perfect_film_in_r²SCAN": {"C_Q_MHz": 21.9, "η": 0.7}, "C_Q_MHz": {"r²SCAN": 23.1, "LAK": 23.3, "HSE06": 23.2}, "η": {"r²SCAN": 0.62, "LAK": 0.6, "HSE06": 0.63}}], "other_atoms_within_4_Å": {"columns": "the atom (and its neighbours), its distance from the defect in Å, C_Q in MHz in the perfect film in r²SCAN, the same here in r²SCAN, LAK and HSE06, and η here in r²SCAN", "rows": ["Zn 51 (4 O, was 5 O) 1.83 -23.8 -9.6 -10.1 -10.4 0.92", "Ga 9 (4 O, was 5 O) 2.21 7.3 30.3 30.6 31.3 0.14", "O 130 (Ga2Zn) 2.34 4.37 4.73 4.40 4.98 0.68", "O 83 (GaZn3) 2.60 2.55 2.50 -2.48 2.53 0.97", "O 127 (Ga2Zn) 3.10 5.88 5.39 4.96 5.60 0.15", "O 141 (Ga2Zn) 3.10 -5.16 5.29 4.97 5.45 0.90", "O 146 (GaZn3) 3.11 -3.24 -3.11 -3.02 -3.23 0.52", "O 136 (GaZn2, was GaZn3) 3.14 2.30 3.93 3.70 4.03 0.75", "O 110 (Ga2Zn) 3.18 5.25 5.11 4.85 5.28 0.48", "O 108 (Ga2Zn) 3.36 4.70 4.62 4.22 4.87 0.92", "Ga 27 (4 O) 3.46 13.6 16.0 16.1 16.6 0.43", "O 90 (GaZn2) 3.46 4.34 4.33 3.98 4.51 0.67", "Ga 6 (4 O) 3.57 8.6 -10.0 -10.3 -10.8 0.40", "O 99 (GaZn3) 3.75 -3.34 -3.14 -2.95 -3.32 0.89", "O 79 (GaZn2) 3.76 5.25 5.03 4.70 5.25 0.24", "Zn 65 (4 O) 3.83 -25.8 -24.1 -24.3 -25.4 0.88", "Ga 1 (5 O) 3.86 20.7 -22.0 -22.2 -22.7 0.77", "Zn 38 (4 O) 3.90 28.5 27.5 27.8 28.1 0.85", "Zn 70 (4 O) 3.90 28.6 23.0 23.3 23.3 0.39", "Ga 31 (4 O) 3.94 -12.1 -14.4 -14.5 -15.1 0.78"]}, "run_times": ["r²SCAN ground state, with core levels and field gradients, in VASP, 2 runs (161 to 162 atoms): 551 to 576 s each on 16 vCPUs (AMD EPYC, Intel Xeon).", "LAK ground state, with core levels and field gradients, in VASP (161 atoms): 587 s on 16 vCPUs (AMD EPYC).", "HSE06 ground state, with core levels and field gradients, in VASP (161 atoms): 3,218 s on 16 vCPUs (Intel Xeon)."]}